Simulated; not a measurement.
{"formula": "TiNbNi", "space_group": "Fddd", "property": "plasma frequency and Fermi velocity", "method": {"name": "r²SCAN", "program": "The DFT code and BoltzTraP2 26.3.1", "known_error": "In our tests on 28 metals, its plasma frequencies missed the measured ones by 13% in the median and were mostly too high, most of all in the magnets Fe and FeSn, at 1.7 and 2.6 times the measured."}, "notes": ["BoltzTraP2 interpolated the bands from 3780 irreducible k-points. The sums over the Fermi surface are at 300 K, without spin–orbit coupling. The plasma frequency is Drude's, unscreened. All electrons are taken to have one mean free path λ, which isn't calculated. Correlations that make electrons heavier are left out.", "These are the figures of the magnetic order that is given, and can change much with that order."], "caution": "The crystal's structure or ground state is in some doubt; see the notes after the results.", "structure": {"origin_choice": 2, "cell": {"a": 4.757, "b": 8.422, "c": 18.104}, "sites": [["Ti", "16g", 0.125, 0.125, 0.0469], ["Nb", "16f", 0.125, 0.4531, 0.125], ["Ni", "16g", 0.125, 0.125, 0.5008]], "relaxed_in": "r²SCAN", "starting_structure": "a calculated one from the Alexandria database"}, "values": {"plasma_frequency_eV": 2.51, "rms_fermi_velocity_1e5_m_per_s": 1.97, "resistivity_times_mean_free_path_1e-16_ohm_m2": 16.9, "lowest_plasma_frequency_eV": 2.2, "highest_plasma_frequency_eV": 2.75, "resistivity_times_mean_free_path_along_best_axis_1e-16_ohm_m2": 14.8, "resistivity_times_mean_free_path_along_worst_axis_1e-16_ohm_m2": 20.9, "spin_polarisation_of_current_percent": -12}, "ground_state": {"method": "r²SCAN", "program": "dft", "energy_above_hull_meV_per_atom": 32, "magnetic_order": "ferromagnetic", "kind_of_order_is_decided_in_this_method": false}, "notes_on_the_results": {"notes": ["The plasma frequency is 2.75 eV along c, 2.54 along a and 2.20 along b, with a root mean square of 2.51.", "The resistivity times λ is 14.8 × 10⁻¹⁶ Ω m² along c, 16.0 along a and 20.9 along b, with a harmonic mean of 16.9.", "The mean plasma frequency is 1.67 eV for the majority spin and 1.87 eV for the minority spin, which add in squares. In these sums the two spins have 0.39 and 0.54 states per eV and atom, with root-mean-square velocities of 2.02 and 1.93 × 10⁵ m/s. With one relaxation time, the current's spin polarisation is 12%, in favour of the minority spin.", "The remaining notes are on the crystal's structure and ground state.", "Another structure of this formula, one from Alexandria in space group Fmmm, lies 10 meV per atom below the crystal.", "The magnetic order is undecided, since the lowest states are too close to rank with confidence. DFT often gives a metal weak moments that the real one lacks, so this one's may not be real."]}, "run_times": {"this_property": ["r²SCAN single point with band energies, 19 runs (12 atoms, 540 k-points, spin-polarised): from 25 s (bands at 443 k-points) to 1.9 min (bands at 221 k-points) on 16 vCPUs, summing to 20 min.", "BoltzTraP2, band interpolation and Boltzmann transport, 4 runs (12 atoms, 20 bands): from 6 s (97 irreducible k-points) to 17 s (1,330 irreducible k-points) on 4 vCPUs (AMD EPYC), summing to 40 s.", "BoltzTraP2, band interpolation and Boltzmann transport (12 atoms, 20 bands, 3,780 irreducible k-points): 56 s on 32 vCPUs (Intel Xeon).", "Together these used 5.8 vCPU-hours."]}}